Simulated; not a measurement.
{"formula": "Bi2S3", "space_group": "Pnma", "property": "the elastic constants, and the bulk, shear and Young's moduli, in HSE06+D3", "method": {"name": "small strains in HSE06, starting from the crystal as relaxed in HSE06+D3", "program": "dft", "run_in": "HSE06+D3", "as_run": ["The DFT code strained the relaxed crystal in HSE06+D3. Its stresses are corrected for a coarse k-mesh by runs of r²SCAN+rVV10."], "in_general": "The crystal is relaxed in HSE06, with D3 dispersion if its ground state is in HSE06+D3 or has layers, chains or molecules, and strained slightly along each independent direction, in its magnetic order. Each cell's atoms are relaxed on a coarse k-mesh, and r²SCAN's change of stress on a fine one corrects for that, except in magnetic, correlated or nearly gapless insulators. The moduli are Hill's means at 0 K. The DFT code relaxes the crystal and each strained cell's atoms, and gives the stresses. Our own scripts combine them and fit the constants."}, "notes": ["The DFT code strained the relaxed crystal in HSE06+D3. Its stresses are corrected for a coarse k-mesh by runs of r²SCAN+rVV10."], "values": {"bulk_modulus_in_HSE06+D3_in_GPa": 45, "shear_modulus_in_HSE06+D3_in_GPa": 26, "Young's_modulus_in_HSE06+D3_in_GPa": 65}, "structure": {"cell": {"a": 11.036, "b": 3.932, "c": 10.888}, "sites": [["Bi", "4c", 0.0094, 0.25, 0.1759], ["Bi", "4c", 0.3343, 0.25, 0.9688], ["S", "4c", 0.0496, 0.25, 0.6285], ["S", "4c", 0.2175, 0.25, 0.3054], ["S", "4c", 0.3776, 0.25, 0.558]], "relaxed_in": "HSE06+D3", "starting_structure": "a measured one from the Crystallography Open Database"}, "notes_on_the_results": {"notes": ["Elastic constants in GPa (atoms relaxed under strains of about 1%, x along a and y in the plane of a and b): C₁₁ = 64.3, C₁₂ = 27.3, C₁₃ = 23.0, C₂₂ = 105, C₂₃ = 33.2, C₃₃ = 77.8, C₄₄ = 40.3, C₅₅ = 28.2, C₆₆ = 14.9.", "A polycrystal, by Hill's mean: bulk modulus 44.7 GPa, shear modulus 26.1 GPa, Young's modulus 65.5 GPa, Poisson's ratio 0.26.", "Held at the hybrid's lattice and not its own, and with its atoms relaxed, r²SCAN+rVV10 gives a bulk modulus of 55.1 GPa and a shear modulus of 27.4 GPa."]}, "run_times": {"this_calculation": ["r²SCAN+rVV10 relaxation in a fixed cell for the elastic constants, 7 runs (20 atoms, 40 k-points): from 2.1 min (6 steps) to 4.0 min (8 steps) on 16 vCPUs (Intel Xeon), summing to 20 min.", "HSE06+D3 relaxation in a fixed cell for the elastic constants, 6 runs (20 atoms, 12 k-points): from 5.8 min (6 steps) to 21 min (7 steps) on 16 vCPUs (Intel Xeon), summing to 69 min.", "r²SCAN+rVV10 single point for the elastic constants, 6 runs (20 atoms, 12 k-points): 28 to 36 s each on 4 vCPUs (Intel Xeon), summing to 3.3 min.", "r²SCAN+rVV10 single point for the elastic constants, 6 runs (20 atoms, 40 k-points): 8 to 24 s each on 16 vCPUs (Intel Xeon), summing to 86 s.", "Together these used 24 vCPU-hours."]}}